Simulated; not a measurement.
{"formula": "TlAgNpBr6", "space_group": "P-31c", "property": "effective masses", "method": {"name": "r²SCAN+rVV10 without spin–orbit coupling or phonons, as the bare bands' conductivity masses, averaged over each edge's carriers at 300 K", "program": "The DFT code and BoltzTraP2 26.3.1", "known_error": "We have no test on magnets or on bands as narrow as its electrons', whose masses depend strongly on the functional, and whose real carriers often hop as small polarons."}, "notes": ["A carrier's mass is the harmonic mean over directions.", "The distance to the next band is the least at one k-point, among the states within 0.1 eV of the edge.", "A density-of-states mass is that of one band with both spins which would hold as many carriers.", "The moments are held in their order, which a real crystal may have lost at 300 K. Another order, even of nearly the same energy, can halve or double a heavy mass.", "In reality an actinide's 5f bands are much changed by spin–orbit coupling and by correlation, which are left out, so the figures for any edge that is made of them are only a rough guide.", "Coordinates of k are in the reciprocal axes of the conventional cell.", "The remaining notes are on the crystal's structure and ground state.", "A partly filled 5f shell has several states in r²SCAN, and a calculation can end in one that is up to 0.1 eV per atom above the lowest, with another gap and another ranking of the magnetic orders.", "The ground state's moments on neptunium are the spins alone, without the orbital moments that spin–orbit coupling brings. The real moments on neptunium, and their order, may be quite different, or they may vanish.", "r²SCAN puts the filled 5f levels of neptunium too high and the empty ones too low, so the real gap may be much wider than r²SCAN's, as it was by 1.5 to 2 eV in our tests of three dioxides.", "r²SCAN+rVV10 can choose the wrong magnetic order, or give one to a crystal that really has none."], "caution": "Some of these results are doubtful; see the notes after them.", "values": {"electron_mass_mₑ": 18, "electron_masses_by_direction_mₑ": {"in the ab plane": 17, "along c": 21}, "electron_density_of_states_mass_mₑ": 13, "effective_density_of_conduction_states_at_300_K_per_cm3": 1.1e+21, "conduction_bottom_at": "near k = (0.33, 0.33, 0.44)", "distance_to_the_next_conduction_band_of_its_spin_eV": 0.0, "distance_to_the_conduction_bottom_of_the_other_spin_eV": 0.64, "hole_mass_mₑ": 1.6, "hole_masses_by_direction_mₑ": {"in the ab plane": 1.6, "along c": 1.6}, "hole_density_of_states_mass_mₑ": 1.6, "effective_density_of_valence_states_at_300_K_per_cm3": 5e+19, "valence_top_at": "near k = (0.33, 0.33, 0.44)", "distance_to_the_next_valence_band_of_its_spin_eV": 0.09, "distance_to_the_valence_top_of_the_other_spin_eV": 0.04}, "structure": {"cell": {"a": 7.185, "c": 14.019}, "sites": [["Tl", "2b", 0, 0, 0], ["Ag", "2c", "1/3", "2/3", 0.25], ["Np", "2d", "2/3", "1/3", 0.25], ["Br", "12i", 0.0088, 0.3692, 0.6333]], "relaxed_in": "r²SCAN+rVV10", "starting_structure": "a calculated one from the Alexandria database"}, "ground_state": {"method": "r²SCAN+rVV10", "program": "dft", "energy_above_hull_meV_per_atom": 31, "magnetic_order": "ferromagnetic", "kind_of_order_is_decided_in_this_method": false}, "notes_on_the_results": {"notes": ["Two bands of one spin meet at the conduction bottom, to within 5 meV.", "The gap of these bands, 1.06 eV, is well under HSE06's, 2.01, so their edges may be other states than the real ones, or have other shapes.", "A check of the slopes at some points suggests that the interpolation makes the electrons about 9% too heavy.", "The remaining notes are on the crystal's structure and ground state.", "The magnetic order is undecided, since the lowest states are too close to rank with confidence. The spins lie 7.2 Å or more apart and hardly couple, so they would be paramagnetic at all but the lowest temperatures."]}, "run_times": {"this_property": ["r²SCAN+rVV10 single point with band energies, 7 runs (18 atoms, 75 k-points, spin-polarised): from 43 s (bands at 2 k-points) to 13 min (bands at 320 k-points) on 16 vCPUs (Intel Xeon), summing to 33 min.", "BoltzTraP2, band interpolation and Boltzmann transport (18 atoms, 18 bands, 219 irreducible k-points): 18 s on 4 vCPUs (AMD EPYC).", "Together these used 8.9 vCPU-hours."]}}